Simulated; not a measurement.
{"what": "the F 1s, Ge 2p and O 1s XPS lines at a defect", "defect": "a dangling bond on Ge, backed by two Si and one Ge", "passivant": "F", "place": "1.4 Å into the Si₀.₂₅Ge₀.₇₅ from interface 1, relaxed Si₀.₂₅Ge₀.₇₅(001) under SiO₂", "stack": "SiO₂ on relaxed Si₀.₂₅Ge₀.₇₅(001)", "series": ["XPS lines: F on the dangling bonds in a stack of SiO₂ on relaxed Si₀.₂₅Ge₀.₇₅(001)"], "model": "The clean cell has 212 atoms and is 11.2 × 11.2 Å in the plane. It repeats 18 Å of Si₀.₂₅Ge₀.₇₅ and 12 Å of amorphous SiO₂, with no vacuum. In the plane the Si₀.₂₅Ge₀.₇₅ has r²SCAN's lattice constant (a = 5.611 Å). The alloy is ordered, but its atoms that bond to the film's anions are all Si, and those that bear H are Ge. Its band edges are those of a 16-atom cell of another order, which in r²SCAN lay within 0.06 eV (about 10% of the gap) of the mean of six random 64-atom ones. The film is one small, fully bonded network of about 2.2 g/cm³, which stands in for the glass. The channel's atoms with one, two and three bonds to O number 5, 2 and 1 at interface 1, and 4, 3 and 2 at interface 2. The cell has the bonds of a model of SiO₂ on relaxed Si₀.₅Ge₀.₅(001). That is one of 48 networks that were annealed by switching bonds under a model of springs, with four H atoms on chosen sorts of site. The learned potential PET-MAD relaxed the lowest, and r²SCAN chose among eight for a low energy, a clean gap, a small field in the channel and a usual density. The cell was aged until 47 anneals and pushes with PET-MAD proposed nothing that r²SCAN put 0.01 eV lower. r²SCAN then relaxed its atoms and its period. A real interface has many local structures, and this is only one. The alloy's order has two planes of pure Ge and two of half Ge in turn, which a trend with depth will follow.", "method": "XPS binding energies by ΔSCF in VASP 6.6.1, with plane waves to 420 eV and PAW potentials, in the screened hybrid HSE06, the meta-GGA r²SCAN and the GGA PBEsol, each self-consistent. A binding energy is the total energy with one core electron taken from one atom, less the ground state's, with the atoms held. The valence electrons relax about the hole. The hole is spherical and has no spin, and the other core electrons are frozen, so there are no multiplets, spin–orbit splittings, satellites or widths. The structures were relaxed beforehand in our DFT code's HSE06. The runs have the one k-point (¼, ¼, ¼). The electron leaves the cell, and the hole's periodic images are removed by this study's own solution of Komsa and Pasquarello's model, with the layers' calculated optical permittivities. That leaves a lone hole at its nearest interface, with the thick layer on each side going on for ever, and with any layer of under 8.5 Å between them as it is. No layer has free carriers. The defect has the lowest form that a search found near its site, from starts that were built by rule or proposed by learned potentials. It's named as it was built, and its bonds show what it became. Only a few of the added and near atoms have a hole. Most near ones were picked for a bond to an added atom or for the largest change of their potential in our DFT code, so they aren't typical. Each charge has the spin that a search for lower electronic states found in our DFT code, and keeps it with the hole. Of the charges that stayed at the defect, those given are up to three that HSE06 has lowest as the Fermi level crosses the gap of Si₀.₂₅Ge₀.₇₅, with the one at its top, and the neutral one of a bare O vacancy. None under −4 was tried, and those over +4 only for some impurities and added protons. The defect's own images are removed by that model too, with static permittivities, and its cell is lined up with the clean stack at the far atoms. The PAW files are F, Ge_d_GW, H, O and Si_GW. VASP's warning from BRMIX comes once, as a charged cell's run starts from neutral atoms' densities, and is harmless there. Where mixing didn't settle, a run went on by direct minimisation, and any error from FEXCP is that first try's.", "known_errors": "Against measurements, this study's HSE06 values (r²SCAN's at metals) were off on average by 0.32 eV (28.4%) in 55 shifts of atoms at interfaces or defects (with the right sign in 50 of the 51 of 0.3 eV or more), 0.33 eV (12.1%) in 16 shifts between layers (with the right sign in 16 of the 16 of 0.3 eV or more) and 0.42 eV (42% of a typical shift of 1 eV) in 38 lines counted from another element's or from a metal's Fermi level. Our marks are 25% with nine right signs in ten for each of the first two groups, and 0.5 eV for the third. By those, the first misses. Without GeO₂'s values, whose miss led us to change Ge's PAW file, the first group was 0.29 eV (26.6%) off, and the first misses. 49 more measured values have no calculated one. A measured peak's assignment to a bonding is itself often inferred, and some were measured on another shell, as Ga's and Ge's 3d. Of the shifts in the first two groups, Ge's 5 were 0.70 eV (39%) off, too small; O's 12 were 0.50 eV (32.1%) off. As a test of the frozen core, HSE06's shifts between gas molecules were set against all-electron ΔSCF in PySCF: F 1s was, on average over 9 shifts, 0.05 eV (3%) off, mostly too large; Ge 2p was, on average over 4 shifts, 0.04 eV (1%) too large; O 1s was, on average over 15 shifts, 0.02 eV (1%) off. In r²SCAN, a cell of twice the area moved six shifts in three clean stacks by up to 0.04 eV (4% of a shift of 1 eV), and a 4 × 4 mesh of k-points by up to 0.01. A shift between two layers includes this model's interface dipole. Its error can only be judged from the band offsets, which have the functional's own error too. In our DFT code's HSE06 its barrier for electrons from Si₀.₂₅Ge₀.₇₅ into amorphous SiO₂, as a mean over its interfaces, is 0.81 eV (26%) under one laboratory's measurement. Over this study's defects the size checks average 0.02, 0.03 and 0.07 eV at charges 0, ±1 and ±2 (about 9, 3 and 6% of the initial-state changes), though far-reaching forms have none. At ±3 and ±4, where few have one, the correction for the defect's images averages 0.4 eV (25%). No higher charge has one, so those are the least sure. ", "conventions": "A shift is positive where the binding energy is higher, and counts from a layer's mean line in the clean stack: Ge 2p from that of the Si₀.₂₅Ge₀.₇₅ and O 1s from that of the amorphous SiO₂. A mean line is that of the layer's regular inner atoms, with their mean initial state and the mean screening of up to three of them. A shift's initial-state part is that of the core's Kohn–Sham level in the ground state, and its final-state part is the rest, which comes from how the hole is screened. Each binding energy is calculated as a difference from the same line in a gas, and put on an absolute scale by the measured F 1s at 694.23 eV in HF (as given in Huang, J. Chem. Theory Comput., 20, 7990, 2024) and O 1s at 539.9 eV in H₂O (as given in Huang, J. Chem. Theory Comput., 20, 7990, 2024). A shift uses no measured value. The valence edge of Si₀.₂₅Ge₀.₇₅ is its bulk's, at the layer's middle in the clean stack, in each functional's own bands, and a crystal's includes spin–orbit coupling. Its distance from this cell's last filled level is our DFT code's, with r²SCAN's for PBEsol. A measurement from the Fermi level is higher by that level's height over the edge. An IAO charge is an atom's charge in our DFT code's intrinsic atomic orbitals, in HSE06, without the hole. Atoms keep their numbers in the clean stack. A depth counts from the plane that divides two layers, which an interface's own atoms can lie on either side of. Both interfaces are relaxed Si₀.₂₅Ge₀.₇₅(001) under SiO₂. Added atoms follow the last. A change is an atom's binding energy with the defect, less its own in the clean stack. Places in Å count from the defect's centre, with z across the layers.", "mean_lines_of_the_clean_stack": [{"line": "Ge 2p", "layer": "Si₀.₂₅Ge₀.₇₅", "inner_atoms": 56, "of_which_a_hole_counts_in_the_mean": 1, "shift_eV": "the zero", "Ge 2p binding energy from the valence edge of Si₀.₂₅Ge₀.₇₅, less that of gaseous GeH₄ from the vacuum, eV": {"HSE06": -7.66, "r²SCAN": -7.57, "PBEsol": -7.34}, "standard_deviation_of_their_initial_state_shifts_in_PBEsol_eV": 0.05, "slope_of_the_layer's_initial_state_shifts_along_z_in_PBEsol_eV_per_nm": 0.03, "part of the line that is screening by the other layers, in the continuum model, eV": 0.02}, {"line": "O 1s", "layer": "amorphous SiO₂", "inner_atoms": 32, "of_which_a_hole_counts_in_the_mean": 3, "shift_eV": "the zero", "O 1s binding energy from the valence edge of Si₀.₂₅Ge₀.₇₅, eV": {"HSE06": 532.89, "r²SCAN": 533.16, "PBEsol": 533.29}, "standard_deviation_of_their_initial_state_shifts_in_PBEsol_eV": 0.12, "slope_of_the_layer's_initial_state_shifts_along_z_in_PBEsol_eV_per_nm": 0.03, "part of the line that is screening by the other layers, in the continuum model, eV": -0.24}], "the_same_atoms_in_the_clean_stack": [{"atom": "Ge100", "place": "1.4 Å into the Si₀.₂₅Ge₀.₇₅ from interface 1", "bonds_angstrom": {"H107": 1.526, "Si92": 2.371, "Si97": 2.432, "Ge93": 2.452}, "iao_charge": 0.01, "Ge 2p shift, eV": {"HSE06": -0.15, "r²SCAN": -0.13, "PBEsol": -0.15}, "parts_of_PBEsol's_shift_eV": {"initial_state": -0.31, "final_state": 0.16}}, {"atom": "O156", "place": "2.1 Å into the amorphous SiO₂ from interface 1", "bonds_angstrom": {"Si124": 1.627, "Si123": 1.629}, "bond_angles_degrees": [123], "iao_charge": -0.92, "O 1s shift, eV": {"HSE06": -0.33, "r²SCAN": -0.36, "PBEsol": -0.35}, "parts_of_PBEsol's_shift_eV": {"initial_state": -0.03, "final_state": -0.32}}], "with_the_defect": [{"charge": "0", "net_spin_moment_mu_B": 0, "Fermi levels at which our DFT code's HSE06 has it lowest of the charges that stayed at the defect, in eV over the valence edge of Si₀.₂₅Ge₀.₇₅ where that layer comes nearest, in a gap of 0.83 eV": [0.0, 0.83], "place": "0.6 Å into the Si₀.₂₅Ge₀.₇₅ from interface 1", "new_bonds_angstrom": {"Ge100–F213": 1.76}, "atoms_with_a_hole": [{"atom": "F213", "which": "added", "place": "0.2 Å into the amorphous SiO₂ from interface 1", "bonds_angstrom": {"Ge100": 1.76}, "iao_charge": -0.53, "F 1s binding energy from the valence edge of Si₀.₂₅Ge₀.₇₅, eV": {"HSE06": 683.75, "r²SCAN": 684.04, "PBEsol": 684.19}}, {"atom": "Ge100", "which": "bonded to the added F", "place": "1.5 Å into the Si₀.₂₅Ge₀.₇₅ from interface 1", "bonds_angstrom": {"F213": 1.76, "Si92": 2.374, "Si97": 2.441, "Ge93": 2.469}, "iao_charge": 0.48, "Ge 2p shift, eV": {"HSE06": 0.48, "r²SCAN": 0.47, "PBEsol": 0.4}, "parts_of_PBEsol's_shift_eV": {"initial_state": 0.05, "final_state": 0.35}, "change_eV": {"HSE06": 0.63, "r²SCAN": 0.61, "PBEsol": 0.55}, "parts_of_PBEsol's_change_eV": {"initial_state": 0.35, "final_state": 0.2}}, {"atom": "O156", "which": "3.3 Å from the defect's centre", "place": "2.2 Å into the amorphous SiO₂ from interface 1", "bonds_angstrom": {"Si123": 1.618, "Si124": 1.618}, "bond_angles_degrees": [124], "iao_charge": -0.91, "O 1s shift, eV": {"HSE06": -0.55, "r²SCAN": -0.57, "PBEsol": -0.54}, "parts_of_PBEsol's_shift_eV": {"initial_state": -0.34, "final_state": -0.2}, "change_eV": {"HSE06": -0.22, "r²SCAN": -0.21, "PBEsol": -0.2}, "parts_of_PBEsol's_change_eV": {"initial_state": -0.31, "final_state": 0.11}}], "near_atoms_angstrom": {"Ge100": [-0.01, 0.24, -0.85], "F213": [0.01, -0.24, 0.85], "Si92": [-1.07, -1.61, -1.89], "Si97": [-1.71, 1.99, -0.7], "O195": [-1.87, 1.93, 0.95], "O183": [0.66, 2.62, 1.12], "Ge93": [2.08, 1.21, -1.75], "O156": [1.62, -0.44, 2.82], "Si117": [-0.76, 2.61, 1.91], "O201": [2.83, -1.63, 0.73], "Si99": [-2.88, -2.34, -0.52], "O182": [-2.7, -2.5, 1.12], "Si123": [3.01, -1.01, 2.22], "O165": [-0.49, 1.98, 3.35], "Ge83": [-2.32, -0.21, -3.38], "Ge82": [0.64, 2.65, -3.19], "Si124": [0.78, -1.17, 3.99], "O185": [0.34, -2.64, 3.49], "O203": [-0.51, -0.35, 4.47]}, "PBEsol's initial-state changes of the near atoms' lines, with no hole, eV": {"Ge100 2p": 0.35, "Si92 2p": 0.0, "Si97 2p": -0.04, "O195 1s": -0.02, "O183 1s": -0.03, "Ge93 2p": 0.05, "O156 1s": -0.31, "Si117 2p": -0.01, "O201 1s": -0.06, "Si99 2p": 0.02, "O182 1s": -0.03, "Si123 2p": -0.14, "O165 1s": -0.08, "Ge83 2p": 0.04, "Ge82 2p": 0.05, "Si124 2p": -0.17, "O185 1s": -0.12, "O203 1s": -0.14}}], "agreement_of_the_functionals_on_the_changes": {"margin": 0.1, "all methods": {"on_each_atom's_sign": {"agree": 2, "disagree": 0}, "on_each_pair's_order": {"agree": 1, "disagree": 0}}, "r²SCAN against HSE06": {"on_each_atom's_sign": {"agree": 2, "disagree": 0}, "on_each_pair's_order": {"agree": 1, "disagree": 0}, "mean_difference": -0.005, "mean_absolute_difference_as_percent_of_the_mean_size": 3.5, "mean_absolute_difference_in_changes_between_atoms_as_percent_of_their_mean_size": 3.5}, "PBEsol against HSE06": {"on_each_atom's_sign": {"agree": 2, "disagree": 0}, "on_each_pair's_order": {"agree": 1, "disagree": 0}, "mean_difference": -0.03, "mean_absolute_difference_as_percent_of_the_mean_size": 11.8, "mean_absolute_difference_in_changes_between_atoms_as_percent_of_their_mean_size": 11.8}}, "median minutes for one hole on 32 CPUs, with each functional starting from the last one's orbitals": {"PBEsol": 5.5, "r²SCAN": 7.2, "HSE06": 42.0}, "run_times": ["single points of the ground state in VASP, in PBEsol, then r²SCAN, then HSE06, 2 runs (212 atoms): 4,153 to 4,339 s each on 32 vCPUs (AMD EPYC, Intel Xeon).", "single points with a core hole in VASP, in PBEsol, then r²SCAN, then HSE06, 9 runs (212 atoms): 2,543 to 4,348 s each on 32 vCPUs (AMD EPYC, Intel Xeon)."]}